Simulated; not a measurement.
{"formula": "C16H14ClNO", "space_group": "P2_1", "property": "refractive index and optical absorption", "method": {"name": "r²SCAN+rVV10 by independent particles, moved to HSE06's gap, without excitons, local fields, phonons or spin–orbit coupling", "program": "dft", "known_error": "In our tests on three crystals of molecules or rare-gas atoms the refractive index was 6 to 9% too high, partly because their relaxed cells are denser than the measured ones."}, "notes": ["Local fields, which are strong in a molecule or a molecular ion, would lower the index most along its bonds, and can halve the birefringence, though they hardly changed a carbonate's.", "The onsets rest on HSE06's gap, which is too narrow in such crystals, and leave out excitons, which lower a real edge and so take back much of that error, or reverse it. In our two tests, that gap lay 0.3 and 0.4 eV above the measured edge of absorption.", "Coordinates of k are in the reciprocal axes of the conventional cell.", "The remaining notes are on the crystal's structure and ground state.", "In a crystal of molecules, the gap in r²SCAN+rVV10 was typically 35 to 45% narrower than by G₀W₀ in our tests."], "values": {"refractive_index_at_long_wavelengths": 1.76, "electronic_permittivity": 3.11, "refractive_index_at_589_nm": 1.8, "refractive_index_at_589_nm_by_polarisation": {"at 4° from c": 1.73, "along b": 1.84, "nearly perpendicular to the bc plane": 1.84}, "birefringence_at_long_wavelengths": 0.095, "birefringence_at_589_nm": 0.108, "abbe_number": 28, "onset_of_direct_absorption_at_1_per_μm_eV": 5.06, "onset_above_band_gap_eV": 0.06, "onset_of_direct_absorption_at_10_per_μm_eV": 5.08, "direct_absorption_at_589_nm_per_μm": 0, "efficiency_of_an_ideal_solar_cell_0.5_μm_thick_by_direct_absorption_percent": 0.0}, "structure": {"cell": {"a": 8.823, "b": 7.358, "c": 9.788, "beta": 100.88}, "sites": [["C", "2a", 0.0251, 0, 0.2781], ["C", "2a", 0.0348, 0.6902, 0.6861], ["C", "2a", 0.0359, 0.484, 0.8785], ["C", "2a", 0.0941, 0.3271, 0.3482], ["C", "2a", 0.1091, 0.4721, 0.2601], ["C", "2a", 0.1839, 0.3747, 0.9163], ["C", "2a", 0.2063, 0.3109, 0.4689], ["C", "2a", 0.2314, 0.5933, 0.2901], ["C", "2a", 0.2919, 0.6537, 0.8213], ["C", "2a", 0.3153, 0.4773, 0.8746], ["C", "2a", 0.3267, 0.4342, 0.5033], ["C", "2a", 0.3397, 0.5759, 0.4124], ["C", "2a", 0.4099, 0.7495, 0.7774], ["C", "2a", 0.4178, -0.0005, 0.151], ["C", "2a", 0.4448, 0.1717, 0.2097], ["C", "2a", 0.4627, 0.4024, 0.889], ["H", "2a", 0.0183, 0.3916, 0.664], ["H", "2a", 0.0228, 0.4878, 0.1664], ["H", "2a", 0.0507, 0.9376, 0.0634], ["H", "2a", 0.0978, 0.6811, 0.6001], ["H", "2a", 0.1508, 0.9955, 0.3029], ["H", "2a", 0.1709, 0.2416, 0.8655], ["H", "2a", 0.2084, 0.3493, 0.0284], ["H", "2a", 0.2416, 0.7006, 0.2168], ["H", "2a", 0.303, 0.9416, 0.1347], ["H", "2a", 0.3524, 0.2473, 0.2422], ["H", "2a", 0.3884, 0.8859, 0.7367], ["H", "2a", 0.4083, 0.4193, 0.6002], ["H", "2a", 0.4344, 0.6713, 0.4382], ["H", "2a", 0.4832, 0.2665, 0.9318], ["O", "2a", 0.0726, 0.6702, 0.9216], ["N", "2a", 0.1449, 0.7424, 0.813], ["Cl", "2a", 0.1975, 0.1294, 0.5821]], "relaxed_in": "r²SCAN+rVV10", "starting_structure": "a measured one from the Crystallography Open Database"}, "ground_state": {"method": "r²SCAN+rVV10", "program": "dft", "energy_above_hull_meV_per_atom": 270, "magnetic_order": "none"}, "notes_on_the_results": {"notes": ["Every transition is moved up by 0.93 eV, which makes the least direct gap 5.06 eV, as in HSE06. The band gap in HSE06 is 5.01 eV, and without phonons nothing is absorbed between the two.", "The transition across r²SCAN+rVV10's least direct gap, at a point near k = (0, 0.36, 0), is weak: its Kane energy 2|p|²/m is 0.16 eV, as a mean over polarisations. Several states lie at each end, and the Kane energy is summed over those at one end. The first transition at that point whose mean Kane energy is 1 eV or more lies 0.50 eV higher. But absorption is strong just above that gap, so the transition across the least direct gap doesn't describe the edge.", "Up to 12 eV, the mean ε₂, smoothed by 0.1 eV, has a peak of 6.5 at 5.9 eV."]}, "run_times": {"this_property": ["HSE06 single point with band energies (66 atoms, 12 k-points, bands at 10 k-points): 78 s on 16 vCPUs (Intel Xeon).", "r²SCAN+rVV10 single point with independent-particle optics (66 atoms, 36 k-points, 18-point k-mesh for the optics, 251 bands, k·p interpolation between the k-points): 40 s on 16 vCPUs (AMD EPYC).", "r²SCAN+rVV10 single point with independent-particle optics (66 atoms, 36 k-points, 1 k-point for the optics, 98 empty bands): 34 s on 16 vCPUs (AMD EPYC).", "Together these used 41 vCPU-minutes."]}}